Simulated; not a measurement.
{"formula": "Zr6MnBi2", "space_group": "P-62m", "property": "magnetic ground state among collinear orders", "method": {"name": "r²SCAN", "program": "dft", "known_error": "On metals of V to Ni other than oxides and halides in our tests, it told rightly whether a magnet has a net moment or is an antiferromagnet in 82 of 96, made strong magnets' net moments 14% too large on average, and gave moments to 13 of 22 that have no magnetic order. Its competing phases and elements may have used one too. Put on one zero, their energies agreed within 0.13 meV per atom in nine of ten, but about one magnetic run in fifty ended in another state."}, "notes": ["The moments are spins alone, and a site's is that within a sphere whose radius is about 0.4 of its atom's shortest bond.", "A label such as Zr2 counts that element's sites, in the structure's order.", "The values with spin–orbit coupling rest on a further run, with no atom moved and the spins started along c. All the others leave it out.", "Plain r²SCAN's moments in the antiferromagnetic metals that we tested were about right where the measured ones are large, but 1 to 2 μB too high where those are about 2 μB or less. Plain r²SCAN also gives moments, small or large, to many metals that have no magnetic order."], "caution": "Some of these results are doubtful; see the notes after them.", "values": {"magnetic_order": "antiferromagnetic", "kind_of_order_is_decided_in_this_method": true, "net_moment_μB_per_formula_unit": 0.0, "site_moments_μB": {"Zr2": [0.08, -0.08], "Mn": [3.02, -3.02]}, "with_spin_orbit": {"sizes_of_spin_moments_μB": {"Mn": 3.03}}, "without_it_on_the_same_k_points": {"sizes_of_spin_moments_μB": {"Mn": 3.03}}, "list_of_orders": [{"order": "the ground state's order (spins opposed in none of the Mn–Mn pairs at 3.84 Å and 2/3 at 7.84 Å)", "energy_meV_per_magnetic_atom": -2.9}, {"order": "spins opposed in none of the Mn–Mn pairs at 3.84 Å and 1/3 at 7.84 Å", "energy_meV_per_magnetic_atom": -1.0}, {"order": "parallel spins", "energy_meV_per_magnetic_atom": 0}, {"order": "spins opposed in half of the Mn–Mn pairs at 3.84 Å and none at 7.84 Å", "energy_meV_per_magnetic_atom": 45}, {"order": "spins opposed in all of the Mn–Mn pairs at 3.84 Å and none at 7.84 Å", "energy_meV_per_magnetic_atom": 132}]}, "structure": {"cell": {"a": 7.86, "c": 3.814}, "sites": [["Zr", "3f", 0.3935, 0, 0], ["Zr", "3g", 0.7616, 0, 0.5], ["Mn", "1a", 0, 0, 0], ["Bi", "2d", "1/3", "2/3", 0.5]], "relaxed_in": "r²SCAN", "starting_structure": "a calculated one from the Materials Project"}, "ground_state": {"method": "r²SCAN", "program": "dft", "energy_above_hull_meV_per_atom": 0}, "notes_on_the_results": {"notes": ["By their coarse meshes of k-points, the list's energies can be several meV off.", "Spins are parallel out to 7.63 Å, and opposed in 2/3 of the Mn–Mn pairs at 7.86 Å and in 2/3 at 8.74 Å. The spins form alternating (100) layers, 6.8 Å apart.", "This is the lowest state found from six collinear starts. The list's distances and energies, per Mn, are from rougher runs with fewer k-points, on the structure relaxed from parallel spins. With the two compared states relaxed and with the full k-points, this state lies 14.8 meV per Mn below parallel spins. The list leaves out further states, from +151 up."]}}